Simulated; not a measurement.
{"formula": "Mn3NiRh2As3", "space_group": "Amm2", "property": "plasma frequency and Fermi velocity", "method": {"name": "r²SCAN", "program": "The DFT code and BoltzTraP2 26.3.1", "known_error": "In our tests on 28 metals, its plasma frequencies missed the measured ones by 13% in the median and were mostly too high, most of all in the magnets Fe and FeSn, at 1.7 and 2.6 times the measured."}, "notes": ["BoltzTraP2 interpolated the bands from 156 irreducible k-points. The sums over the Fermi surface are at 300 K, without spin–orbit coupling. The plasma frequency is Drude's, unscreened. All electrons are taken to have one mean free path λ, which isn't calculated. Correlations that make electrons heavier are left out.", "These are the figures of the magnetic order that is given, and can change much with that order.", "The remaining notes are on the crystal's structure and ground state.", "r²SCAN can give a metal moments that are too large, or that the real one lacks, and can choose the wrong order.", "r²SCAN's large moments on Mn made several metals' volumes over 5% too large in our tests."], "values": {"plasma_frequency_eV": 2.13, "rms_fermi_velocity_1e5_m_per_s": 2.48, "resistivity_times_mean_free_path_1e-16_ohm_m2": 28.7, "lowest_plasma_frequency_eV": 1.49, "highest_plasma_frequency_eV": 2.43, "resistivity_times_mean_free_path_along_best_axis_1e-16_ohm_m2": 21.6, "resistivity_times_mean_free_path_along_worst_axis_1e-16_ohm_m2": 55.7}, "structure": {"cell": {"a": 3.717, "b": 11.173, "c": 6.316}, "sites": [["Mn", "2a", 0, 0, 0], ["Mn", "4d", 0, 0.2058, 0.3797], ["Ni", "2b", 0.5, 0, 0.3323], ["Rh", "4e", 0.5, 0.1264, 0.7079], ["As", "2a", 0, 0, 0.572], ["As", "4e", 0.5, 0.1627, 0.092]], "relaxed_in": "r²SCAN", "starting_structure": "a calculated one, made by putting other elements into a structure from the Materials Project or the Crystallography Open Database and relaxing it with the learned potential PET-OMat"}, "ground_state": {"method": "r²SCAN", "program": "dft", "energy_above_hull_meV_per_atom": 11, "magnetic_order": "antiferromagnetic"}, "notes_on_the_results": {"notes": ["The plasma frequency is 2.43 eV along c, 2.34 along a and 1.49 along b, with a root mean square of 2.13. On their own k-mesh, these sums have 0.41 states per eV and atom at the Fermi level.", "The resistivity times λ is 21.6 × 10⁻¹⁶ Ω m² along c, 24.8 along a and 55.7 along b, with a harmonic mean of 28.7."]}, "run_times": {"this_property": ["r²SCAN single point with band energies, 3 runs (18 atoms, 384 k-points, spin-polarised): from 56 s (bands at 60 k-points) to 2.7 min (bands at 320 k-points) on 16 vCPUs (AMD EPYC), summing to 5.0 min.", "BoltzTraP2, band interpolation and Boltzmann transport, 2 runs (18 atoms, 12 bands): 4 s (60 irreducible k-points) and 4 s (156 irreducible k-points) on 4 vCPUs (AMD EPYC).", "Together these used 81 vCPU-minutes."]}}